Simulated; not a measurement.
{"formula": "HfW2O8", "space_group": "P2_13", "property": "point defect", "of": {"defect": "W on Hf's site"}, "method": {"name": "r²SCAN supercell at one k-point, searched from several starting structures in PBEsol, relaxed in VASP, given its energies by single points in our DFT code, corrected for its size, and set against HSE06's band edges", "program": "VASP 6.6.1 for the supercells' structures, with our DFT code for their energies, our DFT code for the band edges and the permittivity, and pydefect 0.10.1 for the correction", "known_error": "This sort of defect wasn't checked systematically, but donors' levels deeper than 0.1 eV were 0.4 eV from measured ones on average, and anion vacancies' 0.6 eV; formation energies were 0.5 eV off for Schottky and Frenkel pairs, nearly all in halides, and a like calculation of neutral oxygen vacancies was 0.8 eV off. All those tests but the oxygen vacancies' had VASP's energies for the supercells, and not our DFT code's. The cells weren't relaxed again in our DFT code, which would usually change the energies only slightly. A capture's relaxation and emission peak are more sensitive to that."}, "notes": ["Where W has a partly filled d or f shell, its levels are less sure, since r²SCAN misplaces such a shell.", "Each charge's spin was chosen at a k-point that splits degenerate levels, and in PBEsol unless another came close there, so a higher one may be the true one. Only the nearest neighbours are listed, so longer bonds may be left out. In such a compound of W, HSE06's gap may be too wide as well as too narrow, and the levels' depths err with it. The edges' error also passes into the formation energies of charged states, and of those with a shallow or localised carrier.", "The remaining notes are on the crystal's structure and ground state.", "In a wide-gap oxide of Ti, V, Nb, Ta, Mo or W, the gap in r²SCAN is typically 0 to 15% below the measured edge of absorption, by our tests."], "caution": "Some of these results are doubtful; see the notes after them.", "structure": {"cell": {"a": 9.171}, "sites": [["Hf", "4a", 0.2515, 0.2515, 0.2515], ["W", "4a", 0.5913, 0.5913, 0.5913], ["W", "4a", 0.8509, 0.8509, 0.8509], ["O", "4a", 0.4834, 0.4834, 0.4834], ["O", "4a", 0.7418, 0.7418, 0.7418], ["O", "12b", 0.038, 0.8069, 0.8178], ["O", "12b", 0.0446, 0.3028, 0.188]], "relaxed_in": "r²SCAN", "starting_structure": "a calculated one from the Materials Project"}, "values": {"host_band_gap_eV": 5.44, "stable_charges": [2, 1, 0, -1], "transition_levels": [{"charges": "+2/+1", "above_valence_band_eV": 3.02, "below_conduction_band_eV": 2.42}, {"charges": "+1/0", "above_valence_band_eV": 3.65, "below_conduction_band_eV": 1.79}, {"charges": "0/-1", "above_valence_band_eV": 4.29, "below_conduction_band_eV": 1.15}], "formation_energy_with_fermi_level_at_valence_band_top_eV": {"+2": -4.98, "+1": -1.96, "0": 1.68, "-1": 5.98, "-2": 12.05}, "formation_energy_with_fermi_level_in_mid_gap_eV": 0.46, "growth_for_these_energies": {"favours_the_defect": "most", "chemical_potentials_from_elements_at_0_K_eV": {"W": -2.39, "Hf": -6.83}, "in_equilibrium_with": ["the phases into which the crystal would decompose, in its place", "solid HfO₂ from the Materials Project", "solid WO₃ from the Materials Project", "solid W₉O₂₆ (structure by analogy)"]}, "opposite_growth": {"chemical_potentials_from_elements_at_0_K_eV": {"W": -5.95, "Hf": -9.21}, "in_equilibrium_with": ["the phases into which the crystal would decompose, in its place", "O₂ gas at 1000 K and 1 bar", "solid HfO₂ from the Materials Project", "solid WO₃ from the Materials Project"], "adds_to_formation_energy_eV": 1.19}, "unpaired_electrons": {"+2": 0, "+1": 1, "0": 2, "-1": 3}, "capture_of_a_carrier": {"charge_before": 1, "captures": "hole", "zero_phonon_line_eV": 3.02, "relaxation_energy_eV": 0.67, "mean_phonon_energy_meV": 107, "huang_rhys_factor": null, "classical_barrier_to_nonradiative_capture_eV": 2.06, "emission_peak_if_radiative_eV": 2.35, "emission_width_at_300_K_eV": 0.64}}, "ground_state": {"method": "r²SCAN", "program": "our DFT code", "energy_above_hull_meV_per_atom": 40, "magnetic_order": "none"}, "notes_on_the_results": {"notes": ["Charges from +2 to −4 were calculated, in a supercell of 88 atoms whose images lie 13.0 Å apart. There, at one mean-value k-point, away from Γ, VASP relaxed 28 defect structures with PBEsol, and then, with r²SCAN, the best at each charge that the defect held. A relaxation stops, often at its first step in the second functional, once it is predicted to gain under 4 meV more in the first or 8 meV in the second, and that gain is counted. One that runs out of steps may have up to 50 meV left. The size correction (after Kumagai and Oba) uses a static permittivity of 10.3.", "Aligned by the mean electrostatic potential, HSE06's valence-band top lies 0.69 eV below r²SCAN's, and its conduction-band bottom 0.42 eV above r²SCAN's, whose gap is 4.33 eV with the supercell's settings. These values leave out spin–orbit coupling, which narrows the ground state's gap by 0.07 eV. Unless it is said below, a deep level stays put while those edges move, so its depth changes by that edge's shift.", "The formation energies and levels are from single points in our DFT code with r²SCAN, at the same k-point, on the structures that VASP relaxed: the perfect cell's and the defect's at charges of +2, +1, 0, −1, −2 and −4. The elements' energies are our DFT code's too, as the chemical potentials are. The structures, the spins, the orbitals that decide which states count and the relaxation that follows a capture are VASP's. So are r²SCAN's own gap and band edges above, and the energy by which the perfect crystal traps a carrier, which therefore compares only roughly with the energies here. Any other structure's energy is VASP's, plus the two codes' difference at the nearest of those charges.", "At a charge of +2, it has 6 O at 1.85 to 1.97 Å, where Hf had 6 O at 2.04 to 2.09 Å. At a charge of +1, with one unpaired electron and 71% of the atoms' spin on one W, it has 6 O at 1.90 to 1.99 Å, where Hf had 6 O at 2.04 to 2.09 Å. At a charge of 0, with two unpaired electrons and 70% of the atoms' spin on one W, it has 6 O at 1.95 to 2.02 Å, where Hf had 6 O at 2.04 to 2.09 Å. At a charge of −1, with three unpaired electrons and 65% of the atoms' spin on one W, it has 6 O at 2.01 to 2.04 Å, where Hf had 6 O at 2.04 to 2.09 Å.", "These energies put the crystal 40 meV per atom above its competing phases of other formulas, so it is taken as level with them, which narrows the chemical potentials' range or fixes them.", "At a charge of +1 the defect can capture a hole from the valence-band top, which frees 3.02 eV. The atoms then move, by 2.3 amu^½ Å in mass-weighted distance, and give 0.67 eV to phonons, so the emission peaks at 2.35 eV. Of that relaxation, 0.32 eV is the correction for the cell's size, mostly for the ions' polarisation beyond it. The motion and its forces are only those within the cell. By the forces that set off that motion, the phonons' mean energy is 107 meV, and so the Huang–Rhys factor is 6.2. That makes the band 0.63 eV wide at half its height in the cold, and 0.64 eV at 300 K. The two states' parabolas cross 2.1 eV up, which is the classical barrier to capture without light. Any error in HSE06's gap passes into these energies. Stiff modes rule the phonons' mean energy, and far softer ones the atoms' motion, so that Huang–Rhys factor can't be trusted. This isn't the light of a transition within W's own d or f shells, which wasn't calculated. The hole is taken from its band's edge, though by this method it first traps itself in this crystal, by 1.05 eV, which would lower the zero-phonon line by as much. In our tests in GaN, this method's emission peaks were 0.15 to 0.9 eV too low.", "With the Fermi level at the valence-band top, the formation energy is 23.41 eV at a charge of −4. By these runs that charge is never stable, and in a larger cell the defect may not keep it.", "O₂ is taken as no richer than at 1000 K and 1 bar, and all else is at 0 K. With the Fermi level less than 2.49 eV above the valence-band top its energy is below zero, so it would form until it had pushed the Fermi level back."]}, "run_times": {"this_property": ["Our DFT code, HSE06 single point with band energies (44 atoms, 2×2×2 k-mesh, bands at 1 k-point): 3.5 min on 16 vCPUs (AMD EPYC).", "Our DFT code, r²SCAN single point with band energies (44 atoms, 32 k-points, bands at 4 k-points): 16 s on 16 vCPUs (AMD EPYC).", "Our DFT code, r²SCAN DFPT Γ-point phonons, permittivity and Born charges with their ground state (44 atoms, 3×3×3 k-mesh, further k-points of its own for the field's response): 4.9 min on 16 vCPUs (AMD EPYC).", "pydefect, finite-size charge corrections, 32 runs: 2 to 3 s each on 4 vCPUs, summing to 72 s.", "Our DFT code, r²SCAN single point, 7 runs (88 atoms, 1 k-point): from 44 s (charged cell) to 3.8 min (spin-polarised, charged cell) on 4 vCPUs (Intel Xeon), summing to 13 min.", "Its runs, timed or not, include those on the perfect crystal, and any on an element, but not those behind its hull of competing phases."]}}